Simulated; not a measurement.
{"formula": "Mg3CuAg2In3", "space_group": "P-62m", "property": "plasma frequency and Fermi velocity", "method": {"name": "r²SCAN", "program": "The DFT code and BoltzTraP2 26.3.1", "known_error": "In our tests on 28 metals, its plasma frequencies missed the measured ones by 13% in the median and were mostly too high, most of all in the magnets Fe and FeSn, at 1.7 and 2.6 times the measured."}, "notes": ["BoltzTraP2 interpolated the bands from 1708 irreducible k-points. The sums over the Fermi surface are at 300 K, without spin–orbit coupling. The plasma frequency is Drude's, unscreened. All electrons are taken to have one mean free path λ, which isn't calculated. Correlations that make electrons heavier are left out."], "values": {"plasma_frequency_eV": 6.09, "rms_fermi_velocity_1e5_m_per_s": 9.44, "resistivity_times_mean_free_path_1e-16_ohm_m2": 13.6, "lowest_plasma_frequency_eV": 5.78, "highest_plasma_frequency_eV": 6.66, "resistivity_times_mean_free_path_along_best_axis_1e-16_ohm_m2": 11.6, "resistivity_times_mean_free_path_along_worst_axis_1e-16_ohm_m2": 14.8}, "structure": {"cell": {"a": 7.806, "c": 3.324}, "sites": [["Mg", "3f", 0.3782, 0, 0], ["Cu", "1a", 0, 0, 0], ["Ag", "2d", "1/3", "2/3", 0.5], ["In", "3g", 0.7257, 0, 0.5]], "relaxed_in": "r²SCAN", "starting_structure": "a calculated one from the Alexandria database"}, "ground_state": {"method": "r²SCAN", "program": "dft", "energy_above_hull_meV_per_atom": 0, "magnetic_order": "none"}, "notes_on_the_results": {"notes": ["The plasma frequency is 5.78 eV in the ab plane and 6.66 along c, with a root mean square of 6.09. On their own k-mesh, these sums have 0.31 states per eV and atom at the Fermi level.", "The resistivity times λ is 14.8 × 10⁻¹⁶ Ω m² in the ab plane and 11.6 along c, with a harmonic mean of 13.6."]}, "run_times": {"this_property": ["r²SCAN single point with band energies (9 atoms, 300 k-points, bands at 56 k-points): 23 s on 4 vCPUs (AMD EPYC).", "r²SCAN single point with band energies, 9 runs (9 atoms, 300 k-points): from 9 s (bands at 285 k-points) to 31 s (bands at 854 k-points) on 16 vCPUs (AMD EPYC), summing to 2.9 min.", "BoltzTraP2, band interpolation and Boltzmann transport, 5 runs (9 atoms, 6 bands): from 12 s (285 irreducible k-points) to 38 s (1,708 irreducible k-points) on 4 vCPUs (AMD EPYC), summing to 92 s.", "Together these used 54 vCPU-minutes."]}}